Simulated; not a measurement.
{"material": "amorphous HfSiO₄", "defect": "interstitial Cu", "method": "These results are calculated by density functional theory, in the hybrid HSE06 unless a key names another functional. The film is modelled by 6 periodic cells, with no surface, which were chosen from 8 for a low energy, a wide gap and few dangling bonds. First the learned potential PET-MAD-S 1.6 quenched them from the melt at about 70 K/ps, with springs to keep hot anions from pairing. r²SCAN then aged each by keeping whichever of over 100 local disturbances lowered it, and r²SCAN+rVV10 relaxed it to zero stress. Plain r²SCAN then relaxed its atoms once more. Each site is a random hollow of a cell. The film only relaxes about the defect, and isn't melted or annealed with it, so an impurity that was there during growth may be bonded otherwise. The search can move the defect by a bond or more, and to another place at each charge. Our plane-wave PAW DFT code relaxed each charge at fixed volume and spin, first in r²SCAN (500 eV) from distorted starts and from the neighbouring charges' structures, and then in HSE06 (450 eV) from the best of those, at Γ. Spin–orbit coupling and zero-point motion are left out. Charged cells have Kumagai and Oba's correction, and vertical levels that of Gake et al., both in our own code, with the film's dielectric constants from perturbation theory in r²SCAN, at Γ in one to three of its cells.", "known_error": "In our tests, mostly on vacancies, H and main-group guests in oxides and nitrides, a site's thermodynamic level in HSE06 moved by 0.05 eV in VASP at the same structures (root mean square), by 0.2 in a cell four times as large, and by 0.2 with 60% more starts, which moved a mean of six sites by 0.1. Most hardly moved, and a few by 1 eV or more. Those starts moved HSE06's vertical levels by 0.4 eV, and formation energies in both HSE06 and r²SCAN by 0.2, apart from two sites in Si₃N₄. Where we compared them, HSE06's gaps of such cells lay from about 1.5 eV under measured ones (SiO₂ and AlN) to about 1 over (Nb₂O₅), so whether a level near an edge is in a real film's gap isn't settled.", "check_against_measurements": "In HSE06, eleven vertical levels in amorphous oxides were 0.9 eV from measured absorption, photoemission and detrapping energies (root mean square), which misses our bar of 0.6, though an absorption also has the attraction that these leave out. The error in a change was 1.2 eV, against 2.1 for predicting none. HSE06's thermodynamic levels in two silicate glasses failed against redox potentials in melts: under 80% of pairs were in order, and changes were worse than predicting none. A melt compensates each charge and these cells don't, and the errors follow the defect's charge, by about 1 eV for each unit.", "definitions": "A level is the Fermi level at which two relaxed charges are equal in energy, whatever barrier lies between them. A vertical level keeps the atoms of its first charge, and has no attraction between electron and hole. Each method's edges are its own highest filled and lowest empty levels of the same cell with nothing added. They can be tail states, and they and the film's own traps can lie on the miscoordinated atoms that a fast quench leaves. U is the level at which a charge gains an electron less that at which it loses one. It is given only at sites where every carrier is on or beside the defect, and the spin on the Cu changes in both steps with no bond between anions made or broken, so its mean needn't be the difference of the mean levels. A carrier counts as spread if under about half of it lies in a sphere of 15 atoms' volume. So small a cell can't hold a shallow, hydrogen-like state. A state with no unpaired electron is spin-restricted. Each method has its own state of each charge, which is the lowest that it found, except that one with a spread carrier has to be 0.7 eV lower to count, and one with a carrier trapped elsewhere 0.5 eV. Charges that weren't tried can be lower, as the film itself can trap further carriers. A bond is any contact within 0.45 Å of the covalent radii's sum that no third atom bridges at over 80°. Formation energies have the Fermi level at the method's own valence edge, and exchange atoms with fcc Cu. They leave out what the glass itself gained, where undoing the defect shows a gain. If the Cu held all the change, its formal valence would be the charge. An atom's spin or share is that in its Voronoi cell.", "charges_tried": ["+3", "+2", "+1", "0", "−1"], "site": "5 of 6", "place_angstrom": [3.36, 3.88, 2.53], "the_host_cells_atoms_by_number_of_bonds_in_r2scan": {"Hf": {"5": 5, "6": 9, "7": 4}, "O": {"2": 40, "3": 29, "4": 3}, "Si": {"4": 18}}, "structure_before_relaxing_made_from_the_r2scan_host": {"lattice_angstrom": [[11.917, 0.089, -0.048], [0.1, 10.959, -0.023], [-0.044, -0.022, 11.707]], "positions_angstrom": {"Hf1": [8.77, 1.28, 11.3], "Hf2": [3.52, 7.93, 1.06], "Hf3": [5.63, 10.28, 0.23], "Hf4": [7.26, 10.35, 9.0], "Hf5": [11.68, 1.98, 4.82], "Hf6": [3.83, 9.63, 4.35], "Hf7": [6.43, 8.06, 6.2], "Hf8": [4.87, 8.41, 9.19], "Hf9": [7.52, 6.52, 8.94], "Hf10": [10.15, 3.34, 2.2], "Hf11": [7.11, 8.44, 2.9], "Hf12": [7.24, 3.29, 9.19], "Hf13": [11.33, 5.19, 5.19], "Hf14": [0.29, 3.2, 10.49], "Hf15": [1.76, 10.79, 9.39], "Hf16": [8.92, 8.49, 11.28], "Hf17": [0.06, 0.48, 0.44], "Hf18": [10.35, 4.05, 7.98], "O19": [3.36, 3.97, 8.41], "O20": [3.06, 6.53, 9.05], "O21": [10.43, 0.71, 10.25], "O22": [10.52, 1.32, 3.08], "O23": [12.01, 10.23, 8.63], "O24": [5.75, 6.94, 8.07], "O25": [9.33, 9.65, 9.22], "O26": [10.73, 4.71, 10.14], "O27": [1.11, 6.04, 4.98], "O28": [8.04, 8.33, 4.79], "O29": [8.25, 10.84, 2.82], "O30": [1.53, 7.56, 7.08], "O31": [10.36, 8.79, 5.96], "O32": [9.82, 6.41, 4.9], "O33": [5.85, 2.89, 10.71], "O34": [8.52, 4.91, 8.46], "O35": [10.9, 3.3, 6.06], "O36": [6.68, 6.6, 2.67], "O37": [0.69, 7.6, 9.62], "O38": [2.1, 0.93, 7.92], "O39": [6.04, 6.36, 5.38], "O40": [10.88, 8.17, 11.49], "O41": [10.05, 0.55, 7.5], "O42": [5.52, 9.01, 1.8], "O43": [1.62, 1.9, 5.44], "O44": [7.21, 8.32, 9.88], "O45": [6.12, 0.85, 1.35], "O46": [4.07, 4.96, 10.86], "O47": [11.17, 2.48, 0.46], "O48": [8.79, 6.39, 10.75], "O49": [5.72, 9.12, 4.58], "O50": [7.51, 0.25, 7.24], "O51": [1.34, 0.48, 1.91], "O52": [11.59, 3.72, 3.56], "O53": [8.39, 8.41, 1.4], "O54": [8.7, 1.75, 5.4], "O55": [8.72, 2.66, 7.79], "O56": [5.89, 9.38, 7.68], "O57": [8.45, 2.06, 1.49], "O58": [3.17, 10.62, 5.87], "O59": [5.26, 4.59, 3.55], "O60": [1.71, 7.49, 0.34], "O61": [3.64, 10.64, 0.53], "O62": [10.53, 9.63, 3.43], "O63": [11.61, 11.06, 5.31], "O64": [3.98, 2.03, 6.62], "O65": [7.8, 10.4, 11.31], "O66": [11.17, 5.58, 7.12], "O67": [5.84, 3.29, 7.88], "O68": [8.3, 7.44, 7.07], "O69": [1.64, 4.57, 10.28], "O70": [4.63, 8.21, 11.17], "O71": [11.74, 2.81, 8.69], "O72": [3.7, 0.37, 3.22], "O73": [0.91, 9.76, 11.18], "O74": [3.19, 7.84, 5.03], "O75": [5.96, 4.7, 0.99], "O76": [5.39, 10.35, 9.91], "O77": [4.39, 4.5, 6.05], "O78": [10.21, 10.81, 1.0], "O79": [7.63, 1.3, 9.68], "O80": [8.87, 3.71, 3.67], "O81": [2.84, 9.01, 8.9], "O82": [6.82, 2.05, 3.62], "O83": [2.78, 9.19, 2.49], "O84": [6.51, 5.19, 10.09], "O85": [8.66, 3.46, 10.85], "O86": [9.91, 4.9, 1.0], "O87": [6.94, 3.88, 5.46], "O88": [0.75, 8.63, 4.77], "O89": [1.23, 1.33, 10.74], "O90": [4.13, 6.35, 1.94], "Si91": [8.7, 1.27, 6.96], "Si92": [7.29, 1.24, 2.34], "Si93": [7.84, 2.89, 4.58], "Si94": [0.51, 8.15, 11.15], "Si95": [2.66, 1.13, 6.41], "Si96": [5.55, 4.38, 11.16], "Si97": [5.65, 4.84, 5.11], "Si98": [10.5, 10.73, 8.84], "Si99": [9.23, 7.66, 5.71], "Si100": [9.9, 10.86, 2.62], "Si101": [9.46, 4.92, 11.15], "Si102": [11.31, 9.56, 4.89], "Si103": [1.93, 7.63, 8.61], "Si104": [4.38, 3.44, 7.26], "Si105": [5.5, 5.56, 2.29], "Si106": [2.92, 10.8, 1.99], "Si107": [3.04, 4.97, 9.63], "Si108": [1.69, 7.47, 5.45], "Cu109": [3.36, 3.88, 2.53]}}, "gap_in_hse06_ev": 5.92, "gap_in_r2scan_ev": 4.71, "levels": [{"charges": "+3/+2", "above_valence_edge_in_hse06_ev": 0.18, "below_conduction_edge_in_hse06_ev": 5.74, "above_valence_edge_in_r2scan_ev": -0.54, "notes_on_hse06": ["Here a carrier lies mainly on the film's atoms beyond the defect's first neighbours at charge +3, in a trap that the film has anyway or that the defect made."]}, {"charges": "+2/+1", "above_valence_edge_in_hse06_ev": 1.22, "below_conduction_edge_in_hse06_ev": 4.7, "above_valence_edge_in_r2scan_ev": 0.45}, {"charges": "+1/0", "above_valence_edge_in_hse06_ev": 5.09, "below_conduction_edge_in_hse06_ev": 0.83, "above_valence_edge_in_r2scan_ev": 4.11}, {"charges": "0/−1", "above_valence_edge_in_hse06_ev": 3.61, "below_conduction_edge_in_hse06_ev": 2.31, "above_valence_edge_in_r2scan_ev": 2.74}, {"charges": "+1/−1", "above_valence_edge_in_hse06_ev": 4.35, "below_conduction_edge_in_hse06_ev": 1.57, "above_valence_edge_in_r2scan_ev": 3.42}], "vertical_levels": [{"from_charge": "+2", "to_charge": "+1", "above_valence_edge_in_hse06_ev": 2.5, "below_conduction_edge_in_hse06_ev": 3.42}, {"from_charge": "+1", "to_charge": "+2", "above_valence_edge_in_hse06_ev": 0.0, "below_conduction_edge_in_hse06_ev": 5.92, "notes_on_hse06": ["Here it lies within the valence band."]}, {"from_charge": "0", "to_charge": "+1", "above_valence_edge_in_hse06_ev": 2.02, "below_conduction_edge_in_hse06_ev": 3.9}, {"from_charge": "0", "to_charge": "−1", "above_valence_edge_in_hse06_ev": 5.36, "below_conduction_edge_in_hse06_ev": 0.56}, {"from_charge": "−1", "to_charge": "0", "above_valence_edge_in_hse06_ev": 1.21, "below_conduction_edge_in_hse06_ev": 4.71}], "u_by_charge_in_hse06_ev": {"+1": 3.88, "0": -1.49}, "states_in_hse06": [{"charge": "+3", "unpaired_electrons": 2, "carriers": "some trapped elsewhere in the film", "lowest_of_the_charges_tried_at_fermi_levels": "below 0.18 eV", "formation_energy_in_r2scan_ev": -1.29, "correction_included_in_hse06_ev": 2.02, "bonds_of_the_added_Cu": "O at 1.90, O at 1.93, O at 1.95 Å", "atoms_with_most_spin": [{"atom": "O33", "spin": 0.88, "from_the_added_atom_angstrom": 6.3, "bonds": "Si at 1.69, Hf at 2.38 Å"}, {"atom": "Cu109", "spin": 0.76}, {"atom": "O74", "spin": 0.12, "from_the_added_atom_angstrom": 2.0, "bonds": "Si at 1.64, Cu at 1.95, Hf at 2.20 Å"}], "other_minima": [{"uncorrected_energy_over_this_in_hse06_ev": 1.09, "unpaired_electrons": 0, "carriers": "on or beside the defect"}], "unpaired_electrons_tried_in_either_method": [0, 2], "starts": {"HSE06": 3, "r²SCAN": 25}, "largest_force_ev_per_angstrom": 0.03, "relaxed_positions_of_atoms_that_moved_over_0.15_angstrom": {"Hf2": [3.47, 8.11, 1.03], "Hf3": [5.98, 9.93, 0.34], "Hf6": [3.95, 9.7, 4.15], "Hf11": [7.02, 8.47, 3.03], "O19": [3.19, 3.84, 8.41], "O27": [1.36, 6.03, 4.89], "O33": [5.82, 2.92, 10.88], "O38": [2.13, 0.78, 7.82], "O42": [5.27, 8.97, 2.14], "O45": [6.17, 0.62, 1.39], "O46": [4.02, 4.82, 10.8], "O47": [11.01, 2.4, 0.36], "O51": [1.46, 0.62, 1.72], "O53": [7.7, 8.68, 1.12], "O58": [3.19, 10.59, 5.67], "O59": [5.06, 4.7, 3.67], "O61": [3.71, 10.27, 0.51], "O65": [7.94, 10.52, 11.21], "O66": [11.39, 5.58, 7.07], "O67": [5.7, 3.25, 8.11], "O70": [4.81, 8.05, 11.29], "O72": [3.79, 0.4, 3.06], "O74": [3.16, 7.75, 4.79], "O75": [5.81, 4.83, 1.04], "O76": [5.48, 10.3, 10.08], "O83": [2.62, 9.28, 2.52], "O90": [3.98, 6.43, 2.19], "Si96": [5.53, 4.55, 11.2], "Cu109": [2.91, 6.13, 3.73]}}, {"charge": "+2", "unpaired_electrons": 1, "carriers": "on or beside the defect", "lowest_of_the_charges_tried_at_fermi_levels": "above 0.18 eV and below 1.22 eV", "formation_energy_in_r2scan_ev": -1.83, "correction_included_in_hse06_ev": 1.17, "bonds_of_the_added_Cu": "O at 1.87, O at 1.98, O at 2.00 Å", "atoms_with_most_spin": [{"atom": "Cu109", "spin": 0.81}], "other_minima": [{"uncorrected_energy_over_this_in_hse06_ev": 0.08, "unpaired_electrons": 1}, {"uncorrected_energy_over_this_in_hse06_ev": 0.27, "unpaired_electrons": 1}], "unpaired_electrons_tried_in_either_method": [1], "starts": {"HSE06": 3, "r²SCAN": 21}, "largest_force_ev_per_angstrom": 0.016, "relaxed_positions_of_atoms_that_moved_over_0.15_angstrom": {"Hf11": [7.06, 8.22, 2.92], "O36": [6.62, 6.35, 2.63], "O39": [5.94, 6.36, 5.24], "O51": [1.49, 0.68, 1.88], "O59": [5.1, 4.36, 3.53], "O60": [1.72, 7.64, 0.5], "O61": [3.79, 10.74, 0.55], "O67": [5.82, 3.46, 7.88], "O72": [3.87, 0.78, 3.17], "O75": [5.74, 4.45, 1.03], "O83": [2.93, 9.47, 2.58], "Si105": [5.38, 5.43, 2.24], "Si106": [3.08, 11.03, 1.96], "Cu109": [4.79, 2.4, 3.34]}}, {"charge": "+1", "unpaired_electrons": 0, "carriers": "on or beside the defect", "lowest_of_the_charges_tried_at_fermi_levels": "above 1.22 eV and below 4.35 eV", "formation_energy_in_r2scan_ev": -1.38, "correction_included_in_hse06_ev": 0.37, "bonds_of_the_added_Cu": "O at 1.96, O at 2.12, O at 2.40 Å", "other_minima": [{"uncorrected_energy_over_this_in_hse06_ev": 0.29, "unpaired_electrons": 0}], "unpaired_electrons_tried_in_either_method": [0, 2], "starts": {"HSE06": 2, "r²SCAN": 19}, "largest_force_ev_per_angstrom": 0.025, "relaxed_positions_of_atoms_that_moved_over_0.15_angstrom": {"Hf11": [7.06, 8.29, 2.91], "O36": [6.6, 6.43, 2.66], "O51": [1.41, 0.61, 1.87], "O59": [5.1, 4.43, 3.54], "O72": [3.76, 0.59, 3.2], "O75": [5.83, 4.55, 1.01], "O83": [2.85, 9.36, 2.51], "Si105": [5.39, 5.45, 2.27], "Si106": [2.99, 10.94, 1.95], "Cu109": [4.45, 2.42, 3.38]}}, {"charge": "0", "unpaired_electrons": 1, "carriers": "on or beside the defect", "formation_energy_in_r2scan_ev": 2.73, "bonds_of_the_added_Cu": "O at 2.00, Hf at 3.33 Å", "atoms_with_most_spin": [{"atom": "Cu109", "spin": 0.6}, {"atom": "Hf14", "spin": 0.1, "from_the_added_atom_angstrom": 3.3, "bonds": "O at 1.90, O at 1.94, O at 2.07, O at 2.12, O at 2.27, Cu at 3.33 Å"}], "other_minima": [{"uncorrected_energy_over_this_in_hse06_ev": 0.33, "unpaired_electrons": 1}], "unpaired_electrons_tried_in_either_method": [1], "starts": {"HSE06": 2, "r²SCAN": 23}, "largest_force_ev_per_angstrom": 0.012, "relaxed_positions_of_atoms_that_moved_over_0.15_angstrom": {"O21": [10.43, 0.54, 10.25], "O47": [10.92, 2.34, 0.35], "Cu109": [1.06, 3.9, 2.1]}}, {"charge": "−1", "unpaired_electrons": 0, "carriers": "on or beside the defect", "lowest_of_the_charges_tried_at_fermi_levels": "above 4.35 eV", "formation_energy_in_r2scan_ev": 5.47, "correction_included_in_hse06_ev": -0.11, "bonds_of_the_added_Cu": "O at 2.13, Si at 2.28 Å", "other_minima": [{"uncorrected_energy_over_this_in_hse06_ev": 0.21, "unpaired_electrons": 0}], "unpaired_electrons_tried_in_either_method": [0], "starts": {"HSE06": 2, "r²SCAN": 19}, "largest_force_ev_per_angstrom": 0.029, "relaxed_positions_of_atoms_that_moved_over_0.15_angstrom": {"Hf1": [8.94, 1.29, 11.3], "Hf2": [3.14, 7.36, 1.01], "Hf3": [4.97, 10.49, 0.58], "Hf4": [7.3, 10.41, 9.18], "Hf6": [3.92, 9.6, 3.81], "Hf7": [6.34, 8.13, 6.32], "Hf8": [4.97, 8.47, 9.48], "Hf15": [1.74, 10.7, 9.23], "Hf16": [8.83, 8.48, 11.41], "Hf17": [0.13, 0.35, 0.36], "O20": [2.98, 6.39, 9.05], "O21": [10.45, 0.57, 10.17], "O24": [5.74, 7.01, 8.2], "O25": [9.25, 9.58, 9.01], "O30": [1.71, 7.56, 7.01], "O36": [6.11, 6.8, 2.59], "O38": [2.16, 0.57, 7.62], "O40": [10.8, 8.26, 11.33], "O42": [5.54, 9.41, 2.2], "O44": [7.15, 8.28, 10.08], "O45": [6.26, 0.84, 1.16], "O47": [11.05, 2.35, 0.33], "O50": [7.45, 0.32, 7.38], "O51": [1.28, 0.84, 1.82], "O53": [8.31, 8.29, 1.53], "O56": [5.88, 9.43, 7.91], "O58": [3.21, 10.81, 5.22], "O60": [1.36, 7.17, 0.25], "O61": [3.41, 11.61, 0.14], "O65": [8.21, 10.4, 11.24], "O69": [1.69, 4.39, 10.36], "O70": [4.32, 8.32, 11.47], "O72": [3.79, 0.33, 2.54], "O73": [1.02, 9.63, 11.11], "O74": [3.21, 7.95, 4.86], "O76": [5.48, 10.3, 10.28], "O78": [10.37, 10.78, 1.1], "O83": [2.9, 8.7, 2.28], "O89": [1.1, 1.24, 10.51], "O90": [3.74, 5.65, 1.92], "Si94": [0.42, 8.08, 11.0], "Si95": [2.7, 1.08, 6.16], "Si105": [5.32, 5.44, 2.31], "Si106": [2.96, 12.31, 1.61], "Cu109": [3.12, 3.62, 1.83]}}]}